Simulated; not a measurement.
{"formula": "K7BaY2B15O30", "space_group": "R32", "property": "point defect", "of": {"defect": "La on Ba's site"}, "method": {"name": "DD-RSH-CAM supercell at one k-point, with the atoms held where r²SCAN left them after a search in PBEsol, and corrected for its size", "program": "VASP 6.6.1, with our DFT code for the band gap and the permittivities, and pydefect 0.10.1 for the correction", "known_error": "Seventeen donors' levels were 0.19 eV from measured ones on average, but the six deeper than 0.1 eV were 0.4 off and the worst 1.7."}, "notes": ["Charges from +1 to −1 were calculated, in a supercell of 110 atoms whose images lie 13.0 Å apart. There, at one mean-value k-point, away from Γ, VASP relaxed ten defect structures with PBEsol, and then, with r²SCAN, the best at each charge that the defect held. A relaxation stops, often at its first step in the second functional, once it is predicted to gain under 4 meV more in the first or 8 meV in the second, and that gain is counted. One that runs out of steps may have up to 50 meV left. The size correction (after Kumagai and Oba) uses a static permittivity of 6.3 to 7.7 by axis.", "VASP then ran DD-RSH-CAM on three of the defect's structures and on the perfect cell, with the atoms held. Those are the states that were stable in r²SCAN or might become so, with any other spin that lay lowest in PBEsol but that neither of the two could hold, and the hybrid hasn't tested any other charge. The valence-band top is the perfect cell's highest level, moved by r²SCAN's step from its k-point to the true top, and the gap of 9.1 eV is DD-RSH-CAM's by our DFT code. DD-RSH-CAM's share of exact exchange falls from 100% at short range to 42% at long range, which is the inverse of the crystal's electronic permittivity, and is half way between at 0.4 Å.", "Only the nearest neighbours are listed, so longer bonds may be left out.", "In our tests on nine oxides of Zn, Cd or main-group metals, DD-RSH-CAM's gap was always wider than the measured one, by 0.7 eV on average. So this gap may be too wide, and levels may lie nearer one edge or both than is given.", "The remaining notes are on the crystal's structure and ground state.", "The gap in r²SCAN is typically 20 to 30% too narrow, by our tests."], "caution": "Some of these results are doubtful; see the notes after them.", "structure": {"cell": {"a": 13.005, "c": 15.849}, "sites": [["K", "3a", 0, 0, 0], ["K", "9d", 0.4888, 0, 0], ["K", "9e", 0.4656, 0, 0.5], ["Ba", "3b", 0, 0, 0.5], ["Y", "6c", 0, 0, 0.2685], ["B", "9d", 0.7484, 0, 0], ["B", "18f", 0.0795, 0.544, 0.2874], ["B", "18f", 0.1006, 0.8711, 0.1297], ["O", "18f", 0.005, 0.8167, 0.0756], ["O", "18f", 0.0082, 0.4746, 0.2203], ["O", "18f", 0.0364, 0.5974, 0.3406], ["O", "18f", 0.0367, 0.1455, 0.6314], ["O", "18f", 0.0639, 0.1671, 0.1955]], "relaxed_in": "r²SCAN", "starting_structure": "a measured one from the Crystallography Open Database"}, "values": {"host_band_gap_eV": 9.07, "stable_charges": null, "transition_levels": [{"charges": "+1/0", "above_valence_band_eV": null, "below_conduction_band_eV": null}, {"charges": "0/-1", "above_valence_band_eV": null, "below_conduction_band_eV": null}]}, "ground_state": {"method": "r²SCAN", "program": "our DFT code", "energy_above_hull_meV_per_atom": 4, "magnetic_order": "none"}, "notes_on_the_results": {"notes": ["The study in r²SCAN has these doubts. At a charge of 0 the electron settles on La, whose empty 4f levels r²SCAN puts too low, so that charge's energy and levels aren't settled. The hybrid ran only on its structures, so a level beside a charge of 0 isn't settled here either.", "As the Fermi level rises through the gap, the defect's charge seems to go from +1 to 0, then −1. (+1/0) isn't settled, and came out 7.68 eV above the valence-band top and 1.38 eV below the conduction-band bottom. (0/−1) isn't settled, and came out 8.73 eV above the valence-band top and 0.33 eV below the conduction-band bottom.", "Counting from the valence-band top, the study from r²SCAN's energies, in HSE06's gap of 6.2 eV, has (+1/0) at 5.37 eV. That puts (+1/0) 0.81 eV below HSE06's conduction-band bottom. Not all of that study's levels are settled.", "At a charge of +1, it has 6 O at 2.46 Å, where Ba had 6 O at 2.69 Å. At a charge of 0, with one unpaired electron and 56% of the atoms' spin on one La, it has 6 O at 2.48 to 2.57 Å, where Ba had 6 O at 2.69 Å. At a charge of −1, it has 6 O at 2.41 to 2.66 Å, where Ba had 6 O at 2.69 Å, and lies 0.3 Å off the site.", "Where La has a partly filled d or f shell, its levels are less sure, since its structures and spins come from semilocal functionals, and a hybrid too can misplace such a shell. At a charge of −1 the extra electrons spread widely from each of the search's usual starting structures that settled in PBEsol, whose conduction band lies too low. So three distorted starting structures were relaxed again at a k-point where that band lies 0.30 eV higher. The lowest structure that kept those electrons localised was relaxed in r²SCAN at the usual k-point, and kept them there too."]}, "run_times": {"this_property": ["Our DFT code, r²SCAN DFPT permittivity and Born charges with their ground state (55 atoms, 3×3×3 k-mesh, further k-points of its own for the field's response): 41 s on 16 vCPUs (Intel Xeon).", "Our DFT code, RPA@r²SCAN dielectric matrix at one q-point with its ground state (55 atoms, 1 k-point, 3,228 empty bands, 100 eV screening cutoff): 5.2 min on 16 vCPUs (Intel Xeon).", "Our DFT code, DD-RSH-CAM single point (55 atoms, 2×2×2 k-mesh): 5.7 min on 16 vCPUs (Intel Xeon).", "Our DFT code, r²SCAN single point (55 atoms, 3×3×3 k-mesh): 13 s on 16 vCPUs (Intel Xeon).", "Our DFT code, HSE06 single point (55 atoms, 2×2×2 k-mesh): 1.7 min on 16 vCPUs (AMD EPYC).", "Our DFT code, r²SCAN single point with band energies (55 atoms, 32 k-points, bands at 4 k-points): 26 s on 16 vCPUs (Intel Xeon).", "Our DFT code, r²SCAN DFPT Γ-point phonons, permittivity and Born charges with their ground state (55 atoms, 3×3×3 k-mesh, further k-points of its own for the field's response): 8.7 min on 16 vCPUs (Intel Xeon).", "pydefect, finite-size charge corrections, 12 runs: 2 to 3 s each on 4 vCPUs, summing to 26 s.", "Its runs, timed or not, include those on the perfect crystal, and the semilocal search for the defect's structures."]}}